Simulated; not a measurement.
{"material": "amorphous SiO₂/largely crystalline HfO₂ with an oxide layer of 75% Th and 25% Sr", "family": "dipole layers between amorphous silica and largely crystalline hafnia", "design": {"dopant": "Sr", "codopant": "Th", "share": 75}, "added_cations_1e14_per_cm2": {"Sr": 1.81, "Th": 5.44}, "method": "Learned potentials made this structure. NEP89 quenched the two films, and PET-MAD relaxed them, and then, with every mass set to 25 u, melted the middle of the stack at 5000 K, held it at 3200 K for 4.5 ps, cooled it to 1400 K in 9 ps and then to 100 K, and relaxed it. r²SCAN at 500 eV (PAW, Γ point, dipole correction) then relaxed it for up to 12 steps, towards 0.12 eV/Å. Atoms tagged 0 stayed where the potentials put them, and those tagged 2 moved as one body. The undoped stacks' and crystalline oxides' values were calculated beforehand in the DFT code, with the same PAW files. A threshold shift is the vacuum step of a blank, which is the same stack with a layer of HfO₂, less this stack's.", "check_against_measurements": "This method missed its check: for six elements, differences between mean shifts were 0.32 V off, where 0.25 was allowed and predicting no change gives 0.44. That supports a large change's direction, and not its size. The other quantities are unchecked. Measured with Sr alone, in other stacks: the most negative of five caps of unknown dose (Kirsch et al., Applied Physics Letters, 2008), whose shifts were 0.25 to 0.6 V in size (Sivasubramani et al., VLSI Symposium 2007). No measured shift was compared for Th.", "limits": "There is no silicon channel, gate metal or fixed charge, and the layer was put at the interface by hand. The potentials have no explicit long-range electrostatics. PET-MAD's energies favour large dipoles more than r²SCAN's do, so it probably exaggerates differences between layers. The slab's free faces can set its gap. The melt's height is fixed by an assumed volume for each oxide, which the added thickness mostly repeats.", "note": "This is one small glass. Its step scatters from glass to glass by 0.6 to 1.2 V, depending on the layer, so only the mean of many is a prediction. A state's shares are as the DFT code divides it among the atoms, and another division would give other shares.", "zero_of_the_shifts": "The blank only adds HfO₂ to HfO₂, which should shift nothing, yet its vacuum step lies 0.26 ± 0.05 V from that of the stack with no layer, for an unknown cause. So the zero of these shifts is unsure by about that much, and those from the blank were mostly more negative than the measured ones.", "threshold_shift_of_all_cells_V": {"mean": -0.555, "standard_error": 0.072, "cells": 128, "mean_from_the_stack_with_no_layer": -0.291}, "r2SCAN": {"vacuum_step_hafnia_less_silica_eV": -1.016, "slab_gap_eV": 4.2, "highest_filled_state_shares": {"O": 0.94, "Si": 0.0, "Hf": 0.05, "Sr": 0.0, "Th": 0.0}, "lowest_empty_state_shares": {"O": 0.52, "Si": 0.02, "Hf": 0.12, "Sr": 0.05, "Th": 0.28}, "threshold_shift_V": 0.017, "largest_force_left_eV_per_angstrom": 0.064, "dopants": {"Sr": {"effective_coordination_number": 6.02, "oxygen_bond_angstrom": 2.634, "share_of_its_oxygens_on_Si": 0.5, "share_of_its_oxygens_on_Hf": 0.83}, "Th": {"effective_coordination_number": 5.81, "oxygen_bond_angstrom": 2.338, "share_of_its_oxygens_on_Si": 0.36, "share_of_its_oxygens_on_Hf": 0.55}}, "Si_O_Si_bridges": 41, "oxygens_on_one_Si": 14, "O_O_bonds": 0}, "structure_from_the_learned_potentials": {"cell_angstrom": [10.5, 10.5, 30.0], "elements": "O O Si Si Si Si O Si O O O Si O O O O O O O O Si Si Si Si O O O O O O O Si O O O O O O Si O Si O O O Si Si Si Si O O Si Si Si O O O Si O O O O O O Si Si Si O O O O O O Hf O O O Hf O Hf O O Hf Hf O Hf O O O O Hf O Hf Hf O O O O O O O O O O O O O O O O Hf O O Hf Hf O Hf O O O O Hf Hf Hf O Hf Hf Hf Hf O O O O O O Hf O O O O Hf Hf O O Hf O Sr O Th O Th O O Sr O Th Th O O O O O O Th Th O O", "tags": "0100001111100111010100100100001000100110110110111110111110110001001100001121112222212221222111221122212121111112122221121212122112112221121121211111111111111111111111", "positions_angstrom": [[1.488, 1.186, 7.13], [3.957, 1.512, 10.162], [5.208, 3.607, 6.475], [2.001, 6.512, 8.696], [0.108, 1.765, 7.825], [2.524, 10.424, 6.905], [10.313, 3.498, 11.614], [7.778, 1.22, 13.726], [4.327, 2.877, 12.458], [0.736, 1.025, 11.684], [10.313, 4.646, 14.015], [10.142, 4.735, 8.125], [2.964, 9.984, 8.423], [10.43, 9.863, 13.385], [4.524, 9.416, 10.246], [6.2, 1.313, 13.326], [0.076, 7.246, 5.331], [2.969, 6.578, 12.831], [6.92, 10.474, 6.343], [4.828, 9.047, 12.823], [5.449, 0.636, 6.677], [6.545, 5.991, 6.616], [4.766, 1.959, 13.748], [3.738, 6.014, 6.34], [5.057, 3.62, 8.091], [6.812, 4.734, 10.326], [7.717, 6.801, 5.86], [5.443, 2.107, 5.998], [2.614, 6.814, 5.507], [1.752, 9.341, 5.973], [2.361, 6.954, 10.167], [5.653, 4.68, 9.154], [9.348, 0.839, 7.316], [1.266, 7.563, 7.699], [8.308, 7.21, 10.024], [9.539, 5.99, 7.304], [3.376, 6.123, 7.924], [5.617, 7.156, 11.381], [10.134, 4.89, 12.405], [9.103, 8.836, 6.446], [5.481, 8.765, 11.348], [0.258, 1.937, 9.418], [10.342, 3.314, 7.345], [7.981, 10.486, 14.765], [10.352, 2.632, 18.38], [9.23, 7.217, 6.26], [3.8, 2.964, 10.921], [8.192, 5.596, 10.375], [4.426, 4.309, 10.248], [9.151, 4.695, 9.408], [0.768, 2.43, 10.88], [4.172, 0.146, 9.302], [1.918, 7.091, 11.706], [8.663, 5.466, 11.962], [1.743, 8.649, 11.98], [2.426, 9.817, 16.492], [9.953, 0.076, 12.01], [7.96, 9.428, 8.54], [2.193, 3.156, 10.913], [9.519, 9.535, 10.804], [6.523, 4.466, 6.049], [3.907, 4.44, 5.912], [3.986, 0.092, 6.157], [8.204, 8.858, 10.066], [1.427, 7.761, 6.083], [8.323, 10.082, 7.114], [8.655, 0.993, 12.371], [6.99, 9.32, 11.045], [5.176, 6.732, 6.149], [1.083, 5.178, 8.736], [6.45, 5.825, 8.267], [5.37, 0.556, 8.296], [0.086, 7.138, 20.59], [7.391, 3.808, 19.921], [7.503, 4.091, 22.847], [6.654, 8.69, 17.848], [7.174, 9.223, 19.776], [0.621, 1.129, 18.304], [7.504, 7.872, 24.226], [0.508, 6.625, 22.644], [4.003, 4.096, 22.856], [5.754, 5.207, 23.13], [4.002, 7.874, 24.231], [9.099, 0.148, 21.066], [5.754, 10.463, 23.138], [0.503, 4.095, 22.856], [9.253, 1.326, 24.618], [9.177, 8.702, 16.691], [2.252, 1.33, 24.626], [4.003, 2.626, 24.25], [5.754, 1.328, 24.616], [2.1, 5.385, 18.534], [7.531, 5.981, 20.375], [2.096, 5.984, 20.674], [2.254, 9.023, 24.662], [2.253, 3.775, 24.669], [3.557, 0.908, 14.032], [5.364, 6.501, 16.759], [9.25, 3.771, 24.668], [0.506, 9.349, 22.846], [3.996, 1.377, 22.663], [9.398, 5.518, 21.03], [2.252, 6.58, 24.609], [7.525, 0.682, 19.068], [7.502, 1.373, 22.661], [9.77, 2.394, 19.895], [2.317, 6.899, 17.112], [5.591, 3.201, 17.726], [2.974, 4.462, 16.722], [8.889, 4.229, 15.533], [7.694, 5.974, 18.45], [3.991, 6.625, 22.645], [7.386, 6.917, 16.81], [0.505, 7.873, 24.231], [5.755, 9.019, 24.658], [2.253, 10.469, 23.144], [7.503, 9.346, 22.84], [5.732, 2.14, 20.76], [3.369, 8.115, 19.302], [4.002, 9.35, 22.846], [5.05, 4.477, 16.256], [0.503, 2.626, 24.25], [4.184, 0.828, 20.328], [9.254, 6.576, 24.598], [0.423, 0.541, 20.333], [9.253, 5.206, 23.13], [2.253, 5.213, 23.135], [4.149, 6.796, 20.535], [5.796, 10.147, 20.993], [5.756, 3.772, 24.668], [3.551, 2.578, 19.545], [2.301, 0.256, 20.99], [5.752, 6.578, 24.596], [0.505, 1.378, 22.663], [7.503, 2.624, 24.246], [5.631, 5.251, 21.051], [9.188, 6.203, 15.897], [9.252, 9.016, 24.656], [8.208, 2.574, 14.542], [7.774, 1.936, 20.58], [9.255, 10.463, 23.139], [6.011, 7.57, 20.227], [7.502, 6.619, 22.642], [5.267, 3.712, 19.613], [4.992, 2.657, 15.208], [7.149, 1.391, 16.819], [0.631, 6.118, 12.015], [5.32, 6.831, 13.559], [0.411, 6.599, 18.724], [2.179, 5.966, 15.004], [8.648, 7.884, 20.274], [0.999, 3.75, 18.347], [3.021, 1.82, 17.215], [9.313, 2.972, 17.154], [0.747, 8.623, 17.479], [4.286, 8.551, 17.354], [4.409, 0.156, 18.448], [3.74, 7.851, 15.006], [7.031, 4.848, 15.737], [4.08, 5.383, 19.065], [0.489, 9.103, 19.74], [7.064, 7.635, 14.774], [2.537, 9.47, 13.881], [9.147, 8.426, 14.531], [4.217, 5.14, 14.511], [0.914, 7.907, 15.011]]}, "structure_after_r2SCAN": {"cell_angstrom": [10.5, 10.5, 30.0], "elements": "O O Si Si Si Si O Si O O O Si O O O O O O O O Si Si Si Si O O O O O O O Si O O O O O O Si O Si O O O Si Si Si Si O O Si Si Si O O O Si O O O O O O Si Si Si O O O O O O Hf O O O Hf O Hf O O Hf Hf O Hf O O O O Hf O Hf Hf O O O O O O O O O O O O O O O O Hf O O Hf Hf O Hf O O O O Hf Hf Hf O Hf Hf Hf Hf O O O O O O Hf O O O O Hf Hf O O Hf O Sr O Th O Th O O Sr O Th Th O O O O O O Th Th O O", "tags": "0100001111100111010100100100001000100110110110111110111110110001001100001121112222212221222111221122212121111112122221121212122112112221121121211111111111111111111111", "positions_angstrom": [[1.488, 1.186, 7.13], [3.881, 1.533, 10.082], [5.208, 3.607, 6.475], [2.001, 6.512, 8.696], [0.108, 1.765, 7.825], [2.524, 10.424, 6.905], [10.182, 3.312, 11.544], [7.67, 0.972, 13.519], [4.307, 2.799, 12.379], [0.767, 0.897, 11.649], [10.245, 4.363, 13.948], [10.142, 4.735, 8.125], [2.964, 9.984, 8.423], [10.396, 9.802, 13.412], [4.541, 9.457, 10.288], [6.123, 1.086, 13.016], [0.076, 7.246, 5.331], [2.941, 6.248, 12.68], [6.92, 10.474, 6.343], [4.804, 8.805, 12.813], [5.449, 0.636, 6.677], [6.545, 5.991, 6.616], [4.725, 1.737, 13.557], [3.738, 6.014, 6.34], [5.057, 3.62, 8.091], [6.816, 4.656, 10.303], [7.717, 6.801, 5.86], [5.443, 2.107, 5.998], [2.614, 6.814, 5.507], [1.752, 9.341, 5.973], [2.351, 6.951, 10.158], [5.653, 4.68, 9.154], [9.348, 0.839, 7.316], [1.266, 7.563, 7.699], [8.312, 7.148, 9.997], [9.539, 5.99, 7.304], [3.376, 6.123, 7.924], [5.559, 7.042, 11.216], [10.047, 4.682, 12.366], [9.103, 8.836, 6.446], [5.46, 8.652, 11.326], [0.258, 1.857, 9.407], [10.342, 3.314, 7.345], [7.79, 10.162, 14.48], [10.183, 2.104, 18.257], [9.23, 7.217, 6.26], [3.746, 2.959, 10.87], [8.179, 5.546, 10.356], [4.392, 4.316, 10.229], [9.154, 4.663, 9.4], [0.751, 2.318, 10.872], [4.172, 0.146, 9.302], [1.847, 6.872, 11.677], [8.617, 5.379, 11.953], [1.562, 8.377, 12.079], [2.257, 9.419, 16.309], [9.979, -0.043, 11.986], [7.96, 9.428, 8.54], [2.13, 3.138, 10.935], [9.549, 9.389, 10.795], [6.523, 4.466, 6.049], [3.907, 4.44, 5.912], [3.986, 0.092, 6.157], [8.201, 8.798, 10.05], [1.427, 7.761, 6.083], [8.323, 10.082, 7.114], [8.646, 0.854, 12.218], [6.994, 9.191, 11.064], [5.176, 6.732, 6.149], [1.083, 5.178, 8.736], [6.45, 5.825, 8.267], [5.37, 0.556, 8.296], [-0.105, 6.547, 20.386], [7.172, 3.256, 19.679], [7.299, 3.446, 22.629], [6.553, 8.249, 17.696], [7.044, 8.694, 19.654], [0.425, 0.594, 18.153], [7.3, 7.227, 24.008], [0.304, 5.98, 22.427], [3.8, 3.452, 22.639], [5.55, 4.563, 22.913], [3.798, 7.23, 24.014], [8.865, -0.473, 20.842], [5.55, 9.819, 22.921], [0.3, 3.451, 22.639], [9.049, 0.681, 24.401], [9.002, 8.344, 16.44], [2.049, 0.686, 24.408], [3.799, 1.982, 24.032], [5.55, 0.683, 24.399], [1.935, 4.868, 18.316], [7.344, 5.411, 20.149], [1.934, 5.399, 20.455], [2.05, 8.378, 24.445], [2.05, 3.131, 24.452], [3.486, 0.722, 13.833], [5.271, 6.125, 16.582], [9.046, 3.126, 24.45], [0.302, 8.705, 22.629], [3.792, 0.733, 22.446], [9.203, 4.92, 20.813], [2.048, 5.936, 24.392], [7.312, 0.17, 18.893], [7.298, 0.728, 22.443], [9.583, 1.85, 19.765], [2.165, 6.441, 16.916], [5.342, 2.698, 17.547], [2.785, 3.988, 16.497], [8.786, 3.841, 15.497], [7.563, 5.502, 18.246], [3.788, 5.981, 22.428], [7.332, 6.525, 16.628], [0.302, 7.228, 24.013], [5.552, 8.374, 24.44], [2.05, 9.824, 22.926], [7.3, 8.701, 22.622], [5.526, 1.595, 20.599], [3.182, 7.6, 19.136], [3.798, 8.705, 22.629], [4.93, 4.099, 16.137], [0.299, 1.981, 24.033], [3.978, 0.289, 20.152], [9.051, 5.931, 24.38], [0.214, -0.044, 20.152], [9.05, 4.562, 22.912], [2.049, 4.568, 22.917], [3.975, 6.249, 20.331], [5.595, 9.588, 20.8], [5.553, 3.128, 24.451], [3.325, 2.045, 19.413], [2.102, -0.346, 20.785], [5.548, 5.934, 24.379], [0.301, 0.733, 22.446], [7.3, 1.979, 24.029], [5.428, 4.693, 20.844], [9.158, 5.778, 15.876], [9.048, 8.372, 24.438], [8.103, 2.269, 14.402], [7.561, 1.4, 20.395], [9.051, 9.818, 22.922], [5.836, 7.032, 20.009], [7.298, 5.975, 22.425], [5.048, 3.159, 19.442], [5.036, 2.354, 15.021], [6.944, 0.909, 16.644], [0.592, 5.852, 11.937], [5.202, 6.531, 13.403], [0.249, 6.058, 18.518], [2.046, 5.571, 14.81], [8.48, 7.305, 20.129], [0.867, 3.189, 18.195], [2.824, 1.392, 17.08], [9.141, 2.476, 17.047], [0.558, 8.096, 17.278], [4.194, 8.086, 17.232], [4.247, -0.318, 18.251], [3.644, 7.53, 14.88], [6.942, 4.461, 15.657], [3.93, 4.872, 18.818], [0.274, 8.534, 19.539], [7.043, 7.2, 14.571], [2.447, 9.254, 13.915], [9.031, 8.169, 14.271], [4.126, 4.825, 14.405], [0.745, 7.541, 14.843]]}, "run_times": ["melt and quench of 2 cells with the learned potential PET-MAD, 64 runs (166 atoms): 2,112 to 5,669 s each on 4 vCPUs (AMD EPYC, Intel Xeon).", "r²SCAN relaxation, 128 runs (166 atoms): 172 to 1,540 s each on 16 vCPUs (AMD EPYC, Intel Xeon).", "HSE06 single point, 4 runs (166 atoms): 456 to 964 s each on 16 vCPUs (AMD EPYC, Intel Xeon)."]}